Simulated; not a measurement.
{"formula": "YZn11Ga", "space_group": "C2/m", "property": "Bader charges", "method": {"name": "r²SCAN, with Bader's analysis of the density", "program": "our DFT code", "known_error": "In our tests on over 100 crystals, our DFT code's and VASP's mean charges of an element differed by 0.01 e in the median, and by about 0.3 e at most, in perchlorates, where our DFT code's match a calculation with all the electrons."}, "notes": ["Sites are numbered by element in the order of the structure's list, and are given only where an element's atoms differ by 0.05 e or more.", "A Bader charge is not an oxidation state: in a salt it's usually smaller, and in an alloy it also counts how the atoms share the space.", "Our own script averages the atoms' charges, and gives any maximum of the density on a bond between two like atoms of a non-metal or metalloid to those atoms.", "Electrons between the atoms, as in an electride, count as an atom's unless the density has a maximum there."], "structure": {"cell": {"a": 5.214, "b": 12.365, "c": 6.696, "beta": 112.91}, "sites": [["Y", "2a", 0, 0, 0], ["Zn", "2c", 0, 0, 0.5], ["Zn", "4e", 0.25, 0.25, 0], ["Zn", "8j", 0.1118, 0.3903, 0.2166], ["Zn", "8j", 0.1665, 0.1789, 0.3538], ["Ga", "2d", 0, 0.5, 0.5]], "relaxed_in": "r²SCAN", "starting_structure": "a calculated one from the Alexandria database"}, "values": {"mean_charges_e": {"Y": 1.6, "Zn": -0.12, "Ga": -0.27}, "charges_of_unlike_sites_e": {"Zn1": -0.15, "Zn2": -0.14, "Zn3": -0.16, "Zn4": -0.07}, "mean_basin_volumes_Å3": {"Y": 16.3, "Zn": 15.1, "Ga": 16.6}}, "ground_state": {"method": "r²SCAN", "program": "our DFT code", "energy_above_hull_meV_per_atom": 21, "magnetic_order": "none"}, "run_times": {"this_property": ["Our DFT code, r²SCAN single point with Bader charges (13 atoms, 450 k-points): 25 s on 16 vCPUs (AMD EPYC)."]}}